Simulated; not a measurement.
{"formula": "Pt2Bi3Sb", "space_group": "P2_1", "property": "Bader charges", "method": {"name": "r²SCAN+rVV10, with Bader's analysis of the density", "program": "our DFT code", "known_error": "In our tests on over 100 crystals, our DFT code's and VASP's mean charges of an element differed by 0.01 e in the median, and by about 0.3 e at most, in perchlorates, where our DFT code's match a calculation with all the electrons."}, "notes": ["A Bader charge is not an oxidation state: in a salt it's usually smaller, and in an alloy it also counts how the atoms share the space.", "Our own script averages the atoms' charges, and gives any maximum of the density on a bond between two like atoms of a non-metal or metalloid to those atoms.", "Electrons between the atoms, as in an electride, count as an atom's unless the density has a maximum there.", "The values leave out spin–orbit coupling."], "structure": {"cell": {"a": 6.67, "b": 6.674, "c": 6.672, "beta": 91.26}, "sites": [["Pt", "2a", 0.2386, 0, 0.5001], ["Pt", "2a", 0.248, 0.4897, 0.9895], ["Bi", "2a", 0.118, 0.8646, 0.8708], ["Bi", "2a", 0.3745, 0.6221, 0.3716], ["Bi", "2a", 0.3797, 0.1218, 0.1308], ["Sb", "2a", 0.1245, 0.3664, 0.6242]], "relaxed_in": "r²SCAN+rVV10", "starting_structure": "a calculated one from the Materials Project"}, "values": {"mean_charges_e": {"Pt": -0.85, "Bi": 0.44, "Sb": 0.4}, "mean_basin_volumes_Å3": {"Pt": 23.7, "Bi": 25.6, "Sb": 24.2}}, "ground_state": {"method": "r²SCAN+rVV10", "program": "our DFT code", "energy_above_hull_meV_per_atom": 13, "magnetic_order": "none"}, "notes_on_the_results": {"notes": ["The remaining notes are on the crystal's structure and ground state.", "Spin–orbit coupling takes the ground state's density of states at the Fermi level from 0.23 to 0.17 per eV per atom."]}, "run_times": {"this_property": ["Our DFT code, r²SCAN+rVV10 single point with Bader charges (12 atoms, 288 k-points): 39 s on 16 vCPUs (AMD EPYC)."]}}